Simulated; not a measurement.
{"formula": "Zr6Sn2C", "space_group": "Fm-3m", "property": "Bader charges", "method": {"name": "r²SCAN, with Bader's analysis of the density", "program": "our DFT code", "known_error": "In our tests on over 100 crystals, our DFT code's and VASP's mean charges of an element differed by 0.01 e in the median, and by about 0.3 e at most, in perchlorates, where our DFT code's match a calculation with all the electrons."}, "notes": ["A Bader charge is not an oxidation state: in a salt it's usually smaller, and in an alloy it also counts how the atoms share the space.", "Our own script averages the atoms' charges, and gives any maximum of the density on a bond between two like atoms of a non-metal or metalloid to those atoms.", "Electrons between the atoms, as in an electride, count as an atom's unless the density has a maximum there.", "The values leave out spin–orbit coupling."], "structure": {"cell": {"a": 9.037}, "sites": [["Zr", "24e", 0.2535, 0, 0], ["Sn", "8c", 0.25, 0.25, 0.25], ["C", "4a", 0, 0, 0]], "relaxed_in": "r²SCAN", "starting_structure": "a calculated one from the Alexandria database"}, "values": {"mean_charges_e": {"Zr": 0.94, "Sn": -1.72, "C": -2.22}, "mean_basin_volumes_Å3": {"Zr": 17.8, "Sn": 31.8, "C": 14.3}}, "ground_state": {"method": "r²SCAN", "program": "our DFT code", "energy_above_hull_meV_per_atom": 95, "magnetic_order": "none"}, "run_times": {"this_property": ["Our DFT code, r²SCAN single point with Bader charges (9 atoms, 8×8×8 k-mesh): 14 s on 4 vCPUs (AMD EPYC)."]}}